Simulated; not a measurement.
{"formula": "CsGdTeS", "space_group": "P-6m2", "property": "magnetic ordering temperature, exchange couplings and magnons", "method": {"name": "r²SCAN+rVV10 fit to collinear orders' energies, with a classical Monte Carlo", "program": "The DFT code and UppASD 6.0.2", "known_error": "Our tests had too few crystals with such spins to give its error."}, "notes": ["These values belong to the calculated collinear order, which may well not be the real one, and another order would have others.", "The couplings are from the energies of collinear orders, with the relaxed crystal held. 13 runs were made, in cells of up to 32 atoms. The k-meshes have 15 to 54 points.", "The model leaves out anisotropy, which can hold a collinear order against a small gain.", "The Curie–Weiss temperature is much rougher than an ordering temperature, and can have the wrong sign where couplings compete.", "A coupling's neighbours are the number of such pairs that an atom of its first site has, on average.", "With the same couplings, quantum spins S would have mean-field and Curie–Weiss temperatures (S + 1)/S times as large as these classical ones.", "The model leaves out the spins' dipolar energy, which matters where they order at a few kelvin.", "The values leave out spin–orbit coupling.", "The remaining notes are on the crystal's structure and ground state.", "The gap in r²SCAN+rVV10 is typically 20 to 30% too narrow, by our tests.", "With spin–orbit coupling a gap in r²SCAN+rVV10 is usually too narrow, so it needn't be nearer the real one than the gap without.", "r²SCAN+rVV10 can choose the wrong magnetic order, or give one to a crystal that really has none."], "caution": "Some of these results are doubtful; see the notes after them.", "values": {"neel_temperature_K": null, "mean_field_temperature_K": null, "curie_weiss_temperature_K": -8.1, "model_keeps_the_order": false, "magnon_bandwidth_meV": null, "mean_spins_with_what_they_induce_μB": {"Gd": 7.0}, "chief_couplings": [{"pair": "Gd–Gd", "distance_Å": 4.3, "neighbours": 6, "spins": "67% opposed", "J_meV": -0.31}, {"pair": "Gd–Gd", "distance_Å": 7.44, "neighbours": 6, "spins": "67% opposed", "J_meV": -0.02}, {"pair": "Gd–Gd", "distance_Å": 8.59, "neighbours": 6, "spins": "parallel", "J_meV": -0.02}]}, "structure": {"cell": {"a": 4.297, "c": 16.958}, "sites": [["Cs", "1a", 0, 0, 0], ["Cs", "1d", "1/3", "2/3", 0.5], ["Gd", "2i", "2/3", "1/3", 0.2281], ["Te", "2g", 0, 0, 0.3366], ["S", "2h", "1/3", "2/3", 0.1472]], "relaxed_in": "r²SCAN+rVV10", "starting_structure": "a calculated one from the Open Quantum Materials Database"}, "ground_state": {"method": "r²SCAN+rVV10", "program": "dft", "energy_above_hull_meV_per_atom": 33, "magnetic_order": "antiferromagnetic"}, "notes_on_the_results": {"notes": ["They are fitted to E = −Σ J e·e over pairs of unit vectors, so a positive J favours parallel spins. There are 5 couplings, out to 9.2 Å, which take in those of longer bonds. Of the couplings, 2 are too small to tell from none, and taken as none. The fit misses the energies by 0.02 meV per spin, where those energies span 1.4 meV per spin. So large a misfit could hide weak couplings that matter, so the results are rough.", "All of one atom's couplings add up to: Gd +0.57 meV. In such a sum each counts as positive where it favours this order. In the model, parallel spins lie 1.3 meV per spin above this order, with the structure held.", "Cooled in UppASD, the model ends in a spiral or canted state, 0.13 meV per spin below this order. That gain is 30.5% of the cooled state's energy. In that state the Gd–Gd pairs at 4.30 Å that are parallel in this order have a mean cosine of −0.50, and the Gd–Gd pairs at 4.30 Å that are opposed in this order have a mean cosine of −0.50.", "In a classical Monte Carlo (UppASD) the cooled state orders at 0.86 K, against 3.2 K in mean field. Since that state isn't the collinear order that was calculated, neither of its temperatures is given as a value. In one direction its order has next to no stiffness, since its layers or chains are hardly coupled or since couplings cancel, and a lone layer or chain of such spins never quite orders. So the Monte Carlo's figure is only an estimate: the temperature at which the order spreads across the finite sample that was simulated, or across one of its layers. Whether and where the real crystal orders would depend on its anisotropy and on quantum fluctuations, which are left out."]}, "run_times": {"this_property": ["r²SCAN+rVV10 single point, 5 runs (spin-polarised): from 28 s (8 atoms, 54 k-points) to 44 s (16 atoms, 16 k-points) on 4 vCPUs (Intel Xeon), summing to 3.0 min.", "r²SCAN+rVV10 single point, 8 runs (spin-polarised): from 12 s (16 atoms, 36 k-points) to 55 s (32 atoms, 15 k-points) on 16 vCPUs (Intel Xeon), summing to 4.3 min.", "UppASD, classical Heisenberg Monte Carlo temperature scan with the model's ground state (4 spins and 36 couplings per cell, supercells of some thousands of spins): 39 s on 16 vCPUs (AMD EPYC).", "Together these used 92 vCPU-minutes."]}}